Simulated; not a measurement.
{"formula": "Ge2SiSe4", "space_group": "P2_1/c", "property": "relaxed structure and formation energy", "method": {"name": "r²SCAN+rVV10", "program": "dft", "known_error": "On compounds with a large volume per atom in our tests, it missed measured formation enthalpies by 0.06 eV per atom and volumes by 1.7% on average. Its competing phases and elements may have used any of our builds. Put on one zero, their energies agreed within 0.13 meV per atom in nine of ten, but about one magnetic run in fifty ended in another state."}, "notes": ["A learned potential took the relaxation's first steps, and DFT finished it. No distortion of lower symmetry was looked for, except any that an order of spins or orbitals brings, so the crystal may be unstable against one.", "The hull is built from a list of measured and predicted phases of these elements, in the same method. Most of those were relaxed by a learned potential and then loosely by DFT, which in a few left the potential's cell as it was.", "A label such as Ge1 counts that element's sites, in the structure's order.", "Our list of phases has no other structure of this formula, so none was compared.", "The gap in r²SCAN+rVV10 is typically 20 to 30% too narrow, by our tests."], "structure": {"cell": {"a": 7.988, "b": 7.311, "c": 12.986, "beta": 107.87}, "sites": [["Ge", "4e", 0.0508, 0.093, 0.352], ["Ge", "4e", 0.4347, 0.6051, 0.1228], ["Si", "4e", 0.3034, 0.7507, 0.8537], ["Se", "4e", 0.1194, 0.7099, 0.9573], ["Se", "4e", 0.237, 0.5181, 0.7322], ["Se", "4e", 0.2553, 0.4756, 0.2669], ["Se", "4e", 0.4093, 0.2198, 0.5456]], "relaxed_in": "r²SCAN+rVV10", "before_relaxation": {"source": "a guess, made by putting other elements into another crystal's structure, and relaxing or resizing it with learned potentials", "space_group": "P2_1/c", "cell": {"a": 8.089, "b": 7.597, "c": 13.245, "beta": 108.37}, "sites": [["Ge", "4e", 0.0561, 0.103, 0.3542], ["Ge", "4e", 0.4274, 0.6057, 0.114], ["Si", "4e", 0.298, 0.7328, 0.847], ["Se", "4e", 0.1203, 0.6941, 0.9514], ["Se", "4e", 0.2331, 0.5018, 0.7336], ["Se", "4e", 0.2493, 0.5019, 0.2636], ["Se", "4e", 0.4167, 0.2119, 0.5497]]}}, "values": {"formation_energy_eV_per_atom": -0.318, "energy_above_hull_meV_per_atom": 36, "cohesive_energy_eV_per_atom": 3.71, "band_gap_eV": 1.7, "gap_is_direct": true, "least_direct_gap_eV": 1.7, "density_g_per_cm3": 4.5, "volume_Å3_per_atom": 25.78, "magnetic_order": "none", "dimensions_of_bonding": 3, "is_polar": false, "nearest_neighbours_Å": {"Si–Se": 2.27, "Ge–Se": 2.56}, "neighbours": {"Ge1": "5 Se (3 at 2.57 to 2.60 and 2 at 3.28 to 3.31 Å) and 1 Si at 3.22 Å [2 more Se at 3.58 to 3.61 Å]", "Ge2": "5 Se at 2.56 to 2.95 Å [GeSe₅ square pyramid]", "Si": "4 Se (2 at 2.27, 1 at 2.28 and 1 at 2.30 Å) [SiSe₄ tetrahedron, angles 105 to 111°]", "Se1": "1 Si at 2.30 Å and 3 Ge (1 at 2.57, 1 at 2.87 and 1 at 3.28 Å)", "Se2 and Se3": "1 Si at 2.27 Å and 2 Ge at 2.59 to 2.86 Å", "Se4": "1 Si at 2.28 Å and 2 Ge at 2.56 and 2.95 Å"}, "shortest_distances_of_other_pairs_Å": {"Ge–Ge": 3.96}, "lowest_mixture_of_other_formulas": [{"formula": "GeSe", "space_group": "R-3m", "share_of_atoms": 0.571, "formation_energy_eV_per_atom": -0.242, "structure_is_from": "Alexandria"}, {"formula": "SiSe2", "space_group": "P2_1/c", "share_of_atoms": 0.429, "formation_energy_eV_per_atom": -0.504, "structure_is_by_analogy": true}], "energy_above_that_mixture_meV_per_atom": 36}, "notes_on_the_results": {"notes": ["Through its 5 Se, Ge1 shares edges with 4 Ge and 1 Si, and corners with 3 Si. Through its 5 Se, Ge2 shares edges with 4 Ge and 2 Si, and a corner with 1 Si. Through its 4 Se, Si shares edges with 3 Ge, and corners with 4 Ge.", "The formation energy is relative to diamond Ge, diamond Si and trigonal Se.", "The GeSe in the mixture lies 29 meV per atom below a measured form, which is in space group Pnma (COD 1528768).", "The SiSe₂ in the mixture lies 15 meV per atom below a measured form, which is in space group Ibam (COD 2107125).", "No moments survive from a start with parallel spins.", "The band gap is direct, at Γ."]}, "run_times": {"relaxation_and_ground_state": ["The learned potential PET-MAD, first guess at the structure, which DFT may not use (28 atoms): 12 s on 4 vCPUs (AMD EPYC).", "r²SCAN+rVV10 single point (28 atoms, 12 k-points, spin-polarised): 28 s on 16 vCPUs (AMD EPYC).", "r²SCAN+rVV10 relaxation, 2 runs (28 atoms): 28 s (60 k-points, 2 steps) and 29 s (12 k-points, 10 steps) on 16 vCPUs (AMD EPYC).", "r²SCAN+rVV10 single point with band energies, 2 runs (28 atoms, 12 k-points): 9 s (bands at 5 k-points) and 31 s (bands at 42 k-points) on 16 vCPUs (AMD EPYC).", "Together these used 34 vCPU-minutes."]}}